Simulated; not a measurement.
{"formula": "BaHI2", "space_group": "C2/m", "property": "orbital make-up of the electronic states", "method": {"name": "r²SCAN+rVV10, with Löwdin's projections of the states", "program": "our DFT code", "known_error": "In our tests on 61 crystals, our DFT code and VASP agreed within 0.05 eV on a centre and 1 point on a share nine times in ten, but another choice of orbitals often changes a share by 10 to 60% of itself, and typically moves a centre by 0.1 eV, or by 0.3 for an early metal's d and 0.7 for a metal's p."}, "notes": ["Our DFT code projects the states on free atoms' orbitals, made orthogonal by Löwdin's method, and our own script averages over energy, so counts and shares are approximate.", "A shell's centre is the mean energy of the middle 80% of its filled states, over all its element's atoms, and its marks are the means around their 10% and 90% points. Its count includes its share of the bonds, so a formally empty shell has one too.", "Energies are from the valence-band top, and states are counted down to −12 eV, or −17 for Ba 5p and I 5p. A shell may have gaps between its marks, so its centre is a mean and needn't be a level. Weight in a distant band can pull a mark far out, and the centre too.", "The shares of the highest filled and the lowest empty state are means over any states that are degenerate with them. Those within 0.3 eV can differ, since a flatter band nearby can outweigh that state.", "The rest of the states lies in shells that aren't named, such as most elements' outer s, or in no orbital, as between the atoms. Most metals' empty p shells aren't projected on, so their neighbours' counts and shares take in part of that weight.", "The empty d shell of Ba is projected on for the shares, and not for the counts.", "The d shell of Ba is wide enough to take in part of the neighbours' states, so its weight in the filled states can be too high.", "These states are calculated without spin–orbit coupling, which would split Ba 5p and I 5p.", "The remaining notes are on the crystal's structure and ground state.", "The gap of a halide in r²SCAN+rVV10 is typically 25 to 35% too narrow, by our tests.", "With spin–orbit coupling a gap in r²SCAN+rVV10 is usually too narrow, so it needn't be nearer the real one than the gap without."], "caution": "The crystal's structure or ground state is in some doubt; see the notes after the results.", "values": {"filled_shells": {"Ba 5p": {"electrons_per_atom": 6.0, "centre_eV": -12.14, "lower_mark_eV": -12.5, "upper_mark_eV": -11.2}, "H 1s": {"electrons_per_atom": 1.0, "centre_eV": -5.89, "lower_mark_eV": -5.9, "upper_mark_eV": -5.4}, "I 5p": {"electrons_per_atom": 5.7, "centre_eV": -0.99, "lower_mark_eV": -1.6, "upper_mark_eV": -0.4}}, "shares_within_0.3_eV_of_the_valence_band_top_percent": {"I 5p": 97, "Ba 5d": 2, "the rest": 2}, "shares_within_0.3_eV_of_the_conduction_band_bottom_percent": {"Ba 5d": 81, "I 5p": 6, "H 1s": 2, "the rest": 12}, "shares_of_the_highest_filled_state_percent": {"I 5p": 99, "the rest": 1}, "shares_of_the_lowest_empty_state_percent": {"Ba 5d": 79, "H 1s": 5, "I 5p": 3, "the rest": 13}}, "structure": {"cell": {"a": 15.909, "b": 5.173, "c": 8.833, "beta": 121.76}, "sites": [["Ba", "4i", 0.2274, 0, 0.2294], ["H", "4i", 0.0011, 0, 0.9585], ["I", "4i", 0.1302, 0, 0.7764], ["I", "4i", 0.3867, 0, 0.6859]], "relaxed_in": "r²SCAN+rVV10", "starting_structure": "a calculated one from the Open Quantum Materials Database"}, "ground_state": {"method": "r²SCAN+rVV10", "program": "our DFT code", "energy_above_hull_meV_per_atom": 67, "magnetic_order": "none"}, "notes_on_the_results": {"notes": ["The highest energy at which Ba 5p holds most of the states is −11.98 eV, and the next band begins 0.60 eV above that.", "The remaining notes are on the crystal's structure and ground state.", "The crystal's relaxation began in space group P-1 with 8 atoms in the primitive cell, and ended within 0.03 Å of the higher symmetry of space group C2/m.", "The crystal's strongest bonds, judged by their lengths, formed layers before its relaxation, and now form a three-dimensional network."]}, "run_times": {"this_property": ["Our DFT code, r²SCAN+rVV10 single point with density of states, 2 runs (8 atoms, 80 k-points, 768-point k-mesh for the density of states): 61 to 81 s each on 16 vCPUs (Intel Xeon).", "Of these, the runs added for the analysis of the shells (methods run: r²SCAN+rVV10) used 22 vCPU-minutes.", "Of these, the runs added for the analysis of the band edges (methods run: r²SCAN+rVV10) used 16 vCPU-minutes.", "A calculation may also rest on runs that weren't added for it."]}}